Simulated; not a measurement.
{"series": "AlN with 4 X on cation sites, in a cell of 48 formula units, with the dopants filling adjacent basal planes in turn, stress-free", "what_changes": "the element X", "about": "These values are gathered from the members' own records, and the series may have further members that aren't given here. A pair of members is compared in the methods that have both. The methods disagree on it if two put it in opposite orders, each by more than any stated margin, and it's otherwise too close to tell if one is within that margin. Signs are counted likewise. A percentage is null where the mean size is within the margin. Agreement between methods doesn't show that they're right.", "quantities": [{"quantity": "the rock salt phase's energy over the wurtzite phase's, in meV per formula unit", "methods_and_checks": ["DFT, from structures that the learned potential PET-MAD proposed. Each semilocal functional has its own relaxations, and any other method is a single point on those of r²SCAN+rVV10. Rock salt's cations are always quasi-random. The nearest checks against measurements follow, for r²SCAN+rVV10. The dopant's share past which rock salt is lower than wurtzite, against where it first appears in films: 33% off on 4 values (mark 25%). This missed our marks. It's 49% against 35 to 40% in AlScN, 37% against 58% in ZnMgO, and 19% against 30% in AlCrN."], "members": [{"member": "B", "r²SCAN+rVV10": 373.1, "r²SCAN": 407.0, "PBEsol": 291.4, "LDA": 283.6, "HSE06": 366.0}, {"member": "Y", "r²SCAN+rVV10": 309.1, "r²SCAN": 350.8, "PBEsol": 213.2, "LDA": 202.9, "HSE06": 300.1}, {"member": "La", "r²SCAN+rVV10": 405.9, "r²SCAN": 440.7, "PBEsol": 307.5, "LDA": 303.0, "HSE06": 397.7}, {"member": "In", "r²SCAN+rVV10": 383.1, "r²SCAN": 425.9, "PBEsol": 297.5, "LDA": 288.7, "HSE06": 382.0}], "agreement": {"margin": 2.0, "all methods": {"on_each_member's_sign": {"agree": 4, "disagree": 0}, "on_each_pair's_order": {"agree": 6, "disagree": 0}}, "r²SCAN against r²SCAN+rVV10": {"on_each_member's_sign": {"agree": 4, "disagree": 0}, "on_each_pair's_order": {"agree": 6, "disagree": 0}, "mean_difference": 38.3, "mean_absolute_difference_as_percent_of_the_mean_size": 10.4, "mean_absolute_difference_in_changes_between_members_as_percent_of_their_mean_size": 11.2}, "PBEsol against r²SCAN+rVV10": {"on_each_member's_sign": {"agree": 4, "disagree": 0}, "on_each_pair's_order": {"agree": 6, "disagree": 0}, "mean_difference": -90.4, "mean_absolute_difference_as_percent_of_the_mean_size": 24.6, "mean_absolute_difference_in_changes_between_members_as_percent_of_their_mean_size": 20.1}, "LDA against r²SCAN+rVV10": {"on_each_member's_sign": {"agree": 4, "disagree": 0}, "on_each_pair's_order": {"agree": 6, "disagree": 0}, "mean_difference": -98.2, "mean_absolute_difference_as_percent_of_the_mean_size": 26.7, "mean_absolute_difference_in_changes_between_members_as_percent_of_their_mean_size": 19.5}, "HSE06 against r²SCAN+rVV10": {"on_each_member's_sign": {"agree": 4, "disagree": 0}, "on_each_pair's_order": {"agree": 6, "disagree": 0}, "mean_difference": -6.35, "mean_absolute_difference_as_percent_of_the_mean_size": 1.7, "mean_absolute_difference_in_changes_between_members_as_percent_of_their_mean_size": 8.3}}}, {"quantity": "the wurtzite phase's gap, in eV", "methods_and_checks": ["DFT, from structures that the learned potential PET-MAD proposed. Each semilocal functional has its own relaxations, and any other method is a single point on those of r²SCAN+rVV10. The gap counts a defect's level. The nearest checks against measurements follow. The HSE06 gap, against AlScN, AlBN, AlYN and ZnMgO films: 12% off on 13 values (mark 10%); the changes are 39% off; 7 of 8 go the right way. This missed our marks."], "members": [{"member": "B", "r²SCAN+rVV10": 4.23, "r²SCAN": 4.22, "PBEsol": 3.55, "LDA": 3.71, "HSE06": 4.97}, {"member": "Y", "r²SCAN+rVV10": 3.79, "r²SCAN": 3.82, "PBEsol": 3.23, "LDA": 3.35, "HSE06": 4.56}, {"member": "La", "r²SCAN+rVV10": 2.7, "r²SCAN": 2.73, "PBEsol": 2.23, "LDA": 2.25, "HSE06": 3.52}, {"member": "In", "r²SCAN+rVV10": 3.72, "r²SCAN": 3.73, "PBEsol": 3.13, "LDA": 3.34, "HSE06": 4.52}], "agreement": {"margin": 0.03, "all methods": {"on_each_member's_sign": {"agree": 4, "disagree": 0}, "on_each_pair's_order": {"agree": 5, "disagree": 0, "too_close_to_tell": 1}}, "r²SCAN against r²SCAN+rVV10": {"on_each_member's_sign": {"agree": 4, "disagree": 0}, "on_each_pair's_order": {"agree": 6, "disagree": 0}, "mean_difference": 0.015, "mean_absolute_difference_as_percent_of_the_mean_size": 0.6, "mean_absolute_difference_in_changes_between_members_as_percent_of_their_mean_size": 3.0}, "PBEsol against r²SCAN+rVV10": {"on_each_member's_sign": {"agree": 4, "disagree": 0}, "on_each_pair's_order": {"agree": 6, "disagree": 0}, "mean_difference": -0.575, "mean_absolute_difference_as_percent_of_the_mean_size": 15.9, "mean_absolute_difference_in_changes_between_members_as_percent_of_their_mean_size": 14.2}, "LDA against r²SCAN+rVV10": {"on_each_member's_sign": {"agree": 4, "disagree": 0}, "on_each_pair's_order": {"agree": 5, "disagree": 0, "too_close_to_tell": 1}, "mean_difference": -0.448, "mean_absolute_difference_as_percent_of_the_mean_size": 12.4, "mean_absolute_difference_in_changes_between_members_as_percent_of_their_mean_size": 9.2}, "HSE06 against r²SCAN+rVV10": {"on_each_member's_sign": {"agree": 4, "disagree": 0}, "on_each_pair's_order": {"agree": 6, "disagree": 0}, "mean_difference": 0.782, "mean_absolute_difference_as_percent_of_the_mean_size": 21.7, "mean_absolute_difference_in_changes_between_members_as_percent_of_their_mean_size": 5.8}}}, {"quantity": "the barrier to uniform reversal by the layered hexagonal structure, in meV per formula unit", "methods_and_checks": ["DFT, from structures that the learned potential PET-MAD proposed. Each semilocal functional has its own relaxations, and any other method is a single point on those of r²SCAN+rVV10. A barrier is its top over the starting state, so it leaves out the larger climb from any lower structure on the way. Barriers have no measured values. The nearest checks against measurements follow, for r²SCAN+rVV10. The steepest slope of a uniform reversal's energy against its polarisation, in stress-free cells, against alloy films' coercive fields: 4.0 times as large on 9 values (mark 50%). This missed our marks. In clamped AlScN it's 6 times. Films switch by nuclei and moving walls. That slope's relative changes, against those of coercive fields: the changes are 39% off; 12 of 14 go the right way. This met our marks."], "members": [{"member": "B", "r²SCAN+rVV10": 289.1, "r²SCAN": 296.5, "PBEsol": 255.3, "LDA": 256.8, "HSE06": 287.1}, {"member": "Y", "r²SCAN+rVV10": 225.3, "r²SCAN": 234.1, "PBEsol": 186.7, "LDA": 186.9, "HSE06": 219.5}, {"member": "La", "r²SCAN+rVV10": 307.9, "r²SCAN": 315.1, "PBEsol": 257.7, "LDA": 262.6, "HSE06": 298.9}, {"member": "In", "r²SCAN+rVV10": 273.3, "r²SCAN": 282.8, "PBEsol": 239.9, "LDA": 241.7, "HSE06": 271.8}], "agreement": {"margin": 2.0, "all methods": {"on_each_member's_sign": {"agree": 4, "disagree": 0}, "on_each_pair's_order": {"agree": 6, "disagree": 0}}, "r²SCAN against r²SCAN+rVV10": {"on_each_member's_sign": {"agree": 4, "disagree": 0}, "on_each_pair's_order": {"agree": 6, "disagree": 0}, "mean_difference": 8.23, "mean_absolute_difference_as_percent_of_the_mean_size": 3.0, "mean_absolute_difference_in_changes_between_members_as_percent_of_their_mean_size": 3.1}, "PBEsol against r²SCAN+rVV10": {"on_each_member's_sign": {"agree": 4, "disagree": 0}, "on_each_pair's_order": {"agree": 6, "disagree": 0}, "mean_difference": -39.0, "mean_absolute_difference_as_percent_of_the_mean_size": 14.2, "mean_absolute_difference_in_changes_between_members_as_percent_of_their_mean_size": 20.9}, "LDA against r²SCAN+rVV10": {"on_each_member's_sign": {"agree": 4, "disagree": 0}, "on_each_pair's_order": {"agree": 6, "disagree": 0}, "mean_difference": -36.9, "mean_absolute_difference_as_percent_of_the_mean_size": 13.5, "mean_absolute_difference_in_changes_between_members_as_percent_of_their_mean_size": 17.9}, "HSE06 against r²SCAN+rVV10": {"on_each_member's_sign": {"agree": 4, "disagree": 0}, "on_each_pair's_order": {"agree": 6, "disagree": 0}, "mean_difference": -4.58, "mean_absolute_difference_as_percent_of_the_mean_size": 1.7, "mean_absolute_difference_in_changes_between_members_as_percent_of_their_mean_size": 10.0}}}, {"quantity": "the barrier on the lowest free path found, in meV per formula unit", "methods_and_checks": ["DFT, from structures that the learned potential PET-MAD proposed. Each semilocal functional has its own relaxations, and any other method is a single point on those of r²SCAN+rVV10. A barrier is its top over the starting state, so it leaves out the larger climb from any lower structure on the way. On a free path the rows of atoms needn't reverse in step, so its barrier depends on the cell's size. The main method is r²SCAN+rVV10. The other methods have only the saddle that is highest in the main one. Barriers have no measured values. The nearest checks against measurements follow, for r²SCAN+rVV10. The steepest slope of a uniform reversal's energy against its polarisation, in stress-free cells, against alloy films' coercive fields: 4.0 times as large on 9 values (mark 50%). This missed our marks. In clamped AlScN it's 6 times. Films switch by nuclei and moving walls. That slope's relative changes, against those of coercive fields: the changes are 39% off; 12 of 14 go the right way. This met our marks."], "members": [{"member": "B", "r²SCAN+rVV10": 88.1, "r²SCAN": 82.7, "PBEsol": 88.7, "LDA": 93.5, "HSE06": 84.0}, {"member": "Y", "r²SCAN+rVV10": 82.8, "r²SCAN": 79.6, "PBEsol": 80.0, "LDA": 83.2, "HSE06": 79.2}, {"member": "La", "r²SCAN+rVV10": 71.9, "r²SCAN": 67.0, "PBEsol": 70.1, "LDA": 73.1, "HSE06": 66.1}, {"member": "In", "r²SCAN+rVV10": 96.7, "r²SCAN": 92.9, "PBEsol": 93.5, "LDA": 97.6, "HSE06": 93.0}], "agreement": {"margin": 2.0, "all methods": {"on_each_member's_sign": {"agree": 4, "disagree": 0}, "on_each_pair's_order": {"agree": 6, "disagree": 0}}, "r²SCAN against r²SCAN+rVV10": {"on_each_member's_sign": {"agree": 4, "disagree": 0}, "on_each_pair's_order": {"agree": 6, "disagree": 0}, "mean_difference": -4.32, "mean_absolute_difference_as_percent_of_the_mean_size": 5.1, "mean_absolute_difference_in_changes_between_members_as_percent_of_their_mean_size": 9.7}, "PBEsol against r²SCAN+rVV10": {"on_each_member's_sign": {"agree": 4, "disagree": 0}, "on_each_pair's_order": {"agree": 6, "disagree": 0}, "mean_difference": -1.8, "mean_absolute_difference_as_percent_of_the_mean_size": 2.5, "mean_absolute_difference_in_changes_between_members_as_percent_of_their_mean_size": 15.6}, "LDA against r²SCAN+rVV10": {"on_each_member's_sign": {"agree": 4, "disagree": 0}, "on_each_pair's_order": {"agree": 6, "disagree": 0}, "mean_difference": 1.97, "mean_absolute_difference_as_percent_of_the_mean_size": 2.3, "mean_absolute_difference_in_changes_between_members_as_percent_of_their_mean_size": 19.2}, "HSE06 against r²SCAN+rVV10": {"on_each_member's_sign": {"agree": 4, "disagree": 0}, "on_each_pair's_order": {"agree": 6, "disagree": 0}, "mean_difference": -4.3, "mean_absolute_difference_as_percent_of_the_mean_size": 5.1, "mean_absolute_difference_in_changes_between_members_as_percent_of_their_mean_size": 8.8}}}, {"quantity": "the polarisation that reverses by the layered hexagonal structure, in μC/cm²", "methods_and_checks": ["DFT, from structures that the learned potential PET-MAD proposed. Each semilocal functional has its own relaxations, and any other method is a single point on those of r²SCAN+rVV10. The nearest checks against measurements follow, for r²SCAN+rVV10. The polarisation, against the remanent one of AlScN, AlBN, AlYN, AlGdN, GaScN and ZnMgO films: 7% off on 15 values (mark 10%); the changes are 37% off; 6 of 6 go the right way. This met our marks."], "members": [{"member": "B", "r²SCAN+rVV10": 139.6, "r²SCAN": 139.4, "PBEsol": 138.5, "LDA": 140.8}, {"member": "Y", "r²SCAN+rVV10": 129.1, "r²SCAN": 128.9, "PBEsol": 127.9, "LDA": 129.9}, {"member": "La", "r²SCAN+rVV10": 127.5, "r²SCAN": 127.2, "PBEsol": 126.3, "LDA": 128.2}, {"member": "In", "r²SCAN+rVV10": 133.3, "r²SCAN": 133.0, "PBEsol": 132.3, "LDA": 134.6}], "agreement": {"margin": 0.3, "all methods": {"on_each_member's_sign": {"agree": 4, "disagree": 0}, "on_each_pair's_order": {"agree": 6, "disagree": 0}}, "r²SCAN against r²SCAN+rVV10": {"on_each_member's_sign": {"agree": 4, "disagree": 0}, "on_each_pair's_order": {"agree": 6, "disagree": 0}, "mean_difference": -0.25, "mean_absolute_difference_as_percent_of_the_mean_size": 0.2, "mean_absolute_difference_in_changes_between_members_as_percent_of_their_mean_size": 1.0}, "PBEsol against r²SCAN+rVV10": {"on_each_member's_sign": {"agree": 4, "disagree": 0}, "on_each_pair's_order": {"agree": 6, "disagree": 0}, "mean_difference": -1.12, "mean_absolute_difference_as_percent_of_the_mean_size": 0.8, "mean_absolute_difference_in_changes_between_members_as_percent_of_their_mean_size": 1.7}, "LDA against r²SCAN+rVV10": {"on_each_member's_sign": {"agree": 4, "disagree": 0}, "on_each_pair's_order": {"agree": 6, "disagree": 0}, "mean_difference": 1.0, "mean_absolute_difference_as_percent_of_the_mean_size": 0.8, "mean_absolute_difference_in_changes_between_members_as_percent_of_their_mean_size": 5.4}}}]}